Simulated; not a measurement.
{"material": "Al0.67Sc0.33N with Y on 16.7% of the cation sites, as a (0001) film at +1% biaxial strain", "series": ["Wurtzites with 8 Y on cation sites, in a cell of 48 formula units, as a film at +1% strain: the host changes", "Al0.67Sc0.33N with 8 X on cation sites, in a cell of 48 formula units, as a film at +1% strain: the element X changes", "Al0.67Sc0.33N with n Y on cation sites, in a cell of 48 formula units, as a film at +1% strain: the number n changes", "Al0.67Sc0.33N with 8 Y on cation sites, in a cell of 48 formula units, as a film: the strain changes"], "method": "Plane-wave PAW DFT in our DFT code, with static nuclei, in a neutral periodic cell of 48 formula units, Al24Sc16Y8N48. Structures were searched with the learned potential PET-MAD, which also proposed the steps, and relaxed on r²SCAN+rVV10's forces at the k-point (¼, ¼, ¼). Values in r²SCAN, PBEsol and LDA are each relaxed again in that functional, on its own lattice, and HSE06's are single points on the r²SCAN+rVV10 structures. Energies, gaps and charges are taken on four k-points that include Γ, after a search for lower electronic states, which also tries spin in the main method, and in the others if the gap is narrow. A gap is between the last filled and the first empty level there, a defect's included. The smooth cutoff is centred at 570 eV, or 510 eV in HSE06. The film is a bulk cell with no surfaces, whose plane is held at this strain from the same composition's stress-free wurtzite phase (positive is tensile). Its height is free. The cations are in one fixed quasi-random arrangement. Coordinations are Hoppe's effective ones, with their weighted bond lengths. The layered structure is the wurtzite's own cell, relaxed with each column's mean buckling held at zero, so it needn't be a minimum. Two cells' levels are lined up by the mean electrostatic potential at their N atoms. There is no vibrational, surface or interface energy.", "known_errors": ["The checks against measurements give mean differences, for r²SCAN+rVV10 unless another method is named. Our marks were set beforehand. A value's is in brackets, and changes between compositions or stresses have to be within 50% of their size, with 80% going the right way.", "The lattice constant a, against AlScN and GaScN films: 0.8% off on 13 values (mark 1%); the changes are 31% off; 9 of 9 go the right way. This met our marks.", "The ratio c/a, against AlScN, AlBN, GaScN and ZnMgO films: 0.9% off on 20 values (mark 1.5%); the changes are 33% off; 12 of 12 go the right way. This met our marks.", "The HSE06 gap, against AlScN, AlBN, AlYN and ZnMgO films: 12% off on 13 values (mark 10%); the changes are 39% off; 7 of 8 go the right way. This missed our marks.", "The dopant's share past which rock salt is lower than wurtzite, against where it first appears in films: 33% off on 4 values (mark 25%). This missed our marks. It's 49% against 35 to 40% in AlScN, 37% against 58% in ZnMgO, and 19% against 30% in AlCrN.", "Other dopants weren't checked, nor the effects of vacancies or strain.", "VASP's r²SCAN+rVV10 differs by 1% on 7 energies (of 339 meV per formula unit on average).", "In undoped crystals, on 33 energies (of 350 meV per formula unit on average), the differences from the RPA are 3% for r²SCAN+rVV10, 5% for r²SCAN, 9% for PBEsol, 6% for LDA and 4% for HSE06.", "A doped cell's stress-free phases are searched twice, the second time harder. So a lower form may remain.", "Another quasi-random arrangement of the dopants changed 36 energies between phases by 5% on average, and 27 meV per formula unit at most."], "energy_over_the_wurtzite_phase_meV_per_formula_unit": {"layered hexagonal (held flat)": {"r²SCAN+rVV10": 131.6, "r²SCAN": 143.7, "PBEsol": 93.3, "LDA": 85.9, "HSE06": 129.1, "methods_agree_on_the_sign": "yes"}}, "lowest_of_these": {"r²SCAN+rVV10": "wurtzite", "r²SCAN": "wurtzite", "PBEsol": "wurtzite", "LDA": "wurtzite", "HSE06": "wurtzite"}, "changes": {"from": "Al0.67Sc0.33N with Y on 16.7% of the cation sites, as a (0001) film at 0% biaxial strain", "the layered hexagonal (held flat) phase's energy over the wurtzite phase's, in meV per formula unit": {"r²SCAN+rVV10": -43.3, "r²SCAN": -44.1, "PBEsol": -38.9, "LDA": -38.0, "HSE06": -43.2, "methods_agree_on_the_sign": "yes"}, "the wurtzite phase's gap, in eV": {"r²SCAN+rVV10": -0.21, "r²SCAN": -0.16, "PBEsol": -0.32, "LDA": -0.35, "HSE06": -0.27, "methods_agree_on_the_sign": "yes"}, "the wurtzite phase's last filled and first empty levels, in eV": {"HSE06": [0.16, -0.1]}}, "phases": {"wurtzite": {"search": "PET-MAD relaxed 17 starts, of which 17 kept this phase, and r²SCAN+rVV10 refined 1.", "r²SCAN+rVV10": {"a_A": 3.438, "c_A": 4.928, "c_over_a": 1.433, "mean_u": 0.4167, "least_and_most_buckling_of_a_column_A": [0.16, 0.6], "volume_per_cation_site_A3": 25.22, "by_element": {"Al": {"coordination": 3.9, "bond_A": 1.926, "bader_charge_e": 2.48}, "Sc": {"coordination": 4.1, "bond_A": 2.113, "bader_charge_e": 1.88}, "Y": {"coordination": 4.2, "bond_A": 2.247, "bader_charge_e": 1.97}, "N": {"coordination": 3.6, "bond_A": 2.003, "bader_charge_e": -2.2}}, "mean_stress_in_the_plane_GPa": 2.0}, "r²SCAN": {"a_A": 3.438, "c_A": 4.96}, "PBEsol": {"a_A": 3.447, "c_A": 4.865}, "LDA": {"a_A": 3.426, "c_A": 4.794}, "gap_eV": {"r²SCAN+rVV10": 2.91, "r²SCAN": 3.01, "PBEsol": 2.32, "LDA": 2.18, "HSE06": 3.7}}, "layered hexagonal (held flat)": {"r²SCAN+rVV10": {"a_A": 3.438, "c_A": 4.596, "c_over_a": 1.337, "mean_u": 0.5, "least_and_most_buckling_of_a_column_A": [0.0, 0.0], "volume_per_cation_site_A3": 23.53, "by_element": {"Al": {"coordination": 3.6, "bond_A": 1.912, "bader_charge_e": 2.5}, "Sc": {"coordination": 4.5, "bond_A": 2.101, "bader_charge_e": 1.87}, "Y": {"coordination": 4.7, "bond_A": 2.223, "bader_charge_e": 1.94}, "N": {"coordination": 3.8, "bond_A": 2.001, "bader_charge_e": -2.19}}, "mean_stress_in_the_plane_GPa": -11.5}, "r²SCAN": {"a_A": 3.438, "c_A": 4.618}, "PBEsol": {"a_A": 3.447, "c_A": 4.556}, "LDA": {"a_A": 3.426, "c_A": 4.505}, "gap_eV": {"r²SCAN+rVV10": 1.34, "r²SCAN": 1.37, "PBEsol": 0.92, "LDA": 0.86, "HSE06": 2.03}, "last_filled_and_first_empty_levels'_shifts_from_the_wurtzite_phase_eV": {"HSE06": [1.01, -0.66]}}}, "r²SCAN+rVV10_structure_of_the_wurtzite_phase": {"cell_A": [[10.314, 0.0, 0.0], [0.0, 11.91, 0.0], [0.0, 0.0, 9.856]], "fractional_positions": {"Al": "0.0012 0.0093 0.0074; 0.1657 0.2388 0.0150; 0.9896 0.1535 0.2510; 0.9941 0.0062 0.5056; 0.9971 0.1540 0.7585; 0.1598 0.9301 0.2568; 0.0047 0.5065 0.5113; 0.0011 0.6794 0.7680; 0.1580 0.9249 0.7561; 0.3466 0.1630 0.2595; 0.5069 0.4045 0.2687; 0.5156 0.2479 0.5043; 0.3412 0.4948 0.0215; 0.4963 0.7547 0.0098; 0.5015 0.9203 0.2540; 0.4924 0.7520 0.5020; 0.4918 0.9164 0.7602; 0.8405 0.2383 0.0066; 0.6673 0.1693 0.2484; 0.8315 0.2379 0.5023; 0.6739 0.1576 0.7618; 0.8342 0.9302 0.2523; 0.6655 0.4943 0.5028; 0.8426 0.9274 0.7649", "Sc": "0.1689 0.4089 0.2336; 0.0016 0.4919 0.9930; 0.1698 0.7636 0.9872; 0.1636 0.7600 0.5055; 0.3260 0.0007 0.0045; 0.4952 0.2492 0.9933; 0.3355 0.9927 0.4875; 0.3310 0.1582 0.7400; 0.4975 0.4089 0.7273; 0.3362 0.6789 0.2372; 0.3371 0.5074 0.4762; 0.3332 0.6714 0.7514; 0.6648 0.0019 0.9919; 0.8335 0.4011 0.2570; 0.8299 0.7669 0.9954; 0.6557 0.6685 0.2457", "Y": "0.1601 0.2407 0.4782; 0.1762 0.4140 0.7507; 0.0021 0.6711 0.2329; 0.6655 0.0107 0.4983; 0.8411 0.3989 0.7306; 0.6620 0.4919 0.9951; 0.8340 0.7556 0.4956; 0.6608 0.6756 0.7428", "N": "0.9990 0.0010 0.1980; 0.1669 0.2267 0.2167; 0.9738 0.1552 0.4403; 0.1553 0.4268 0.4594; 0.9992 0.0002 0.7004; 0.1488 0.2319 0.7038; 0.0030 0.1662 0.9552; 0.1825 0.4051 0.9920; 0.9957 0.4877 0.1995; 0.1755 0.7790 0.2005; 0.0092 0.6571 0.4592; 0.1484 0.9325 0.4489; 0.0052 0.5255 0.7150; 0.1562 0.7632 0.7286; 0.9987 0.6704 0.9690; 0.1506 0.9343 0.9471; 0.3354 0.0039 0.2235; 0.5008 0.2484 0.2073; 0.3638 0.1663 0.4560; 0.5129 0.4055 0.4654; 0.3286 0.9866 0.7086; 0.5191 0.2315 0.7009; 0.3203 0.1684 0.9538; 0.4756 0.4147 0.9412; 0.3535 0.4929 0.2212; 0.4991 0.7693 0.1991; 0.3357 0.6823 0.4536; 0.5004 0.9009 0.4433; 0.3424 0.5101 0.6850; 0.4862 0.7700 0.6934; 0.3434 0.6572 0.9757; 0.4896 0.9058 0.9515; 0.6620 0.0068 0.2162; 0.8344 0.2289 0.1967; 0.6712 0.1915 0.4373; 0.8410 0.4131 0.4793; 0.6640 0.9940 0.7342; 0.8339 0.2110 0.6925; 0.6783 0.1730 0.9519; 0.8429 0.3920 0.9607; 0.6590 0.4866 0.2232; 0.8192 0.7718 0.2171; 0.6445 0.6554 0.4693; 0.8483 0.9317 0.4429; 0.6643 0.4941 0.7040; 0.8508 0.7691 0.7328; 0.6545 0.6797 0.9750; 0.8471 0.9373 0.9558"}}, "run_times": ["one phase's search with PET-MAD, and its r²SCAN+rVV10 relaxations in our DFT code, 2 runs (96 atoms): 206 to 239 s each on 8 vCPUs (AMD EPYC).", "one phase's r²SCAN+rVV10 relaxations in our DFT code as a clamped film, with starts and steps from PET-MAD (96 atoms): 350 s on 8 vCPUs (Intel Xeon).", "one route's r²SCAN+rVV10 relaxations and elastic bands in our DFT code, with starts and steps from PET-MAD (96 atoms): 660 s on 8 vCPUs (AMD EPYC 9755).", "r²SCAN+rVV10 single points in our DFT code, with a search for lower electronic states and Bader charges (96 atoms): 472 s on 8 vCPUs (AMD EPYC 9755).", "the phases, bands and saddle relaxed again in r²SCAN, in our DFT code, with steps from PET-MAD (96 atoms): 622 s on 8 vCPUs (AMD EPYC 9755).", "r²SCAN single points in our DFT code, with a search for lower electronic states (96 atoms): 294 s on 8 vCPUs (AMD EPYC 9755).", "the phases, bands and saddle relaxed again in PBEsol, in our DFT code, with steps from PET-MAD (96 atoms): 783 s on 8 vCPUs (AMD EPYC 9755).", "PBEsol single points in our DFT code, with a search for lower electronic states (96 atoms): 61 s on 8 vCPUs (AMD EPYC 9755).", "the phases, bands and saddle relaxed again in LDA, in our DFT code, with steps from PET-MAD (96 atoms): 601 s on 8 vCPUs (AMD EPYC 9755).", "LDA single points in our DFT code, with a search for lower electronic states (96 atoms): 68 s on 8 vCPUs (AMD EPYC 9755).", "HSE06 single points in our DFT code, with a search for lower electronic states (96 atoms): 64 s on one H100."]}